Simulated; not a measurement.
{"film": "amorphous Ga–Zn oxide (Ga:Zn = 1:2)", "defect": "one H in an oxygen vacancy", "method": "Plane-wave PAW DFT in VASP 6.6.1, with the potentials In_d, Ga_d_GW, Zn, O and H, at 450 eV, in a periodic amorphous cell of about 72 metal atoms, made self-consistent at the one k-point (¼, ¼, ¼). Each run begins with a rough one in PBEsol, which in a charged cell gives a BRMIX warning, as it starts from neutral atoms. Every run is a single point at a structure that r²SCAN relaxed in our DFT code, in a cell that a learned potential had quenched. A defect's structure is a minimum from a search about one site. It needn't be the lowest there, nor its charge the stable one. The cell has one defect for about 100 O, and a uniform background cancels any charge. Its O are matched to the perfect film's by the least movement, which also names any vacant site, and a distance from the defect is from the nearest of that site and its H. r²SCAN and LAK are meta-GGAs, and HSE06 is a screened hybrid. A quadrupole coupling, as NMR sees it, is C_Q = eQV_zz/h, where V_zz is the largest principal value in size of the electric field gradient at the nucleus, with the atoms at rest and no spin. η is that tensor's asymmetry, from 0 to 1, and near 1 the sign of C_Q means little. Q is 2.85783 for ²H, −25.58 for ¹⁷O, 772 for ¹¹⁵In, 107 for ⁷¹Ga and 122 for ⁶⁷Zn, in mb (Pyykkö, Mol. Phys. 116, 1328, 2018), the last good to 8%. The cores are frozen, so their polarisation is left out. The atoms described are any H, any hydroxyl's O, the nearest metal to any H on metal and, where electrons are trapped, the nearby metal or pair of metals whose spheres gain most s electrons in r²SCAN. Beside an H, those must also match the metals that hold the electrons in our DFT code. If that leaves no O or no metal, the most changed one is added, which is that within 4 Å whose 1s level the defect moves most, up or down. In, Ga and Zn count as bonded to O within 2.65, 2.35 and 2.5 Å, and to H within 2.45, 2.2 and 2.25, and H to O within 1.3.", "film's_making": "The film is modelled by 7 cubic, periodic and stoichiometric cells of 156 atoms, with no surface and no hydrogen of their own. A learned potential cooled each from a melt, at 30 K/ps from 1,900 to 700 K, at no pressure. Most compositions were cooled more slowly, but those like this one then tend to crystallise. 1 more of this film's cells was dropped for beginning to crystallise. r²SCAN relaxed the cells to zero pressure, though a cube keeps a shear stress of about 1 GPa, and aged them: it put a vacancy (neutral, and +2) or a proton at each O, or a hydride beside each metal atom, relaxed, undid that and relaxed again, and kept any form that was over 0.04 eV lower with no O–O or metal–metal bond. A wider search can still find lower ones. A sputtered or ALD film isn't made so, and its structure may differ.", "known_errors": "Against PySCF's r²SCAN with all electrons in 11 small molecules, the gradients at In, Ga and Zn were on average 10 to 12% too small with the usual potentials, and 2 to 4% with semicore ones, which free the next s and p shells. With either they were about 4% too small at O, and 3% too large at H. In four cells of amorphous InGaZnO₄, semicore potentials raised In's by 10%, Ga's by 9% and Zn's by 4%. No value here is corrected for that. In five defects' cells with the usual potentials, a cutoff of 600 eV or four k-points moved an element's in r²SCAN by under 1% on average. No larger cell was tried, and no second code has repeated a film.", "lab_check": "Against seven measured couplings of Zn, Ga and O in crystalline oxides and hydroxides, r²SCAN's median miss was 20%, which misses our bar of 15%, LAK's 20% and HSE06's 18%. r²SCAN's were 20 to 26% too small at three Ga, 43% at the one Zn, and up to 17% too large at three O. With semicore potentials, which we tried afterwards, its median miss was 18%. We found none at In or H, or in a film.", "series": "Quadrupole couplings: single H atoms in oxygen vacancies in amorphous Ga–Zn oxide (Ga:Zn = 1:2)", "cell": {"name": "cell 5, site 116", "atoms_with_no_defect": "Ga24 Zn48 O84", "side_Å": 12.67, "film's_density_g/cm³": 5.14}, "charge": "+1", "hydrogen_is": "H on metal", "metals_about_the_vacant_site_in_the_perfect_film": "Ga2Zn", "atoms_within_4_Å_of_the_defect_or_described_below,_by_their_numbers_in_this_cell,_xyz_in_Å": "the vacant site: 0.03 -0.01 -0.26; H 155: 0.00 0.00 0.00; Ga 13: -0.52 -0.09 1.64; Zn 46: 1.80 -0.07 0.29; Ga 1: -0.08 0.52 -2.56; O 76: 1.25 -0.48 2.17; O 122: 1.66 1.17 -2.13; O 132: -1.88 0.33 -2.21; O 142: 0.66 -1.17 -2.82; O 148: 0.53 2.88 -0.48; O 139: -0.07 1.88 2.27; O 96: -1.45 -1.79 1.88; O 130: -2.23 0.59 1.98; Zn 35: -2.62 -1.33 -1.48; Ga 20: 1.19 2.75 1.24; O 114: 2.64 1.59 1.14; Zn 52: -0.72 -3.13 0.70; O 151: 3.20 -0.81 -0.76; O 84: -1.51 -2.86 -1.17; Zn 33: 0.06 -3.00 -2.30; O 116: 1.10 -3.26 1.35; Zn 48: 2.65 -1.36 -2.57; Zn 62: -1.93 2.61 2.01; O 87: -3.70 -1.09 0.04; Ga 6: 2.07 2.98 -1.73; Zn 47: 1.35 -2.22 3.00; Ga 18: -3.36 -0.99 1.91", "nuclei": [{"nucleus": "²H of atom 155", "is": "an H on metal", "neighbours_(and_how_many_O_each_metal_has)": "Ga at 1.73 Å (4 O), Zn at 1.82 Å (3 O); nearest O at 2.55 and 2.92 Å", "C_Q_MHz": {"r²SCAN": 0.037, "LAK": 0.038, "HSE06": 0.038}, "η": {"r²SCAN": 0.97, "LAK": 0.95, "HSE06": 0.99}}, {"nucleus": "¹⁷O of atom 139", "is": "the most changed O within 4 Å", "neighbours_(and_how_many_O_each_metal_has)": "Ga at 1.84 Å (4 O), Zn at 1.96 Å (4 O), Zn at 2.02 Å (4 O), Ga at 2.12 Å (4 O)", "from_the_defect_Å": 2.95, "in_the_perfect_film": "Ga at 1.83 Å (4 O), Zn at 1.97 Å (4 O), Zn at 1.97 Å (5 O), Ga at 2.14 Å (5 O)", "moved_from_there_Å": 0.23, "in_the_perfect_film_in_r²SCAN": {"C_Q_MHz": 1.8, "η": 0.91}, "C_Q_MHz": {"r²SCAN": -1.75, "LAK": -1.66, "HSE06": -1.86}, "η": {"r²SCAN": 0.71, "LAK": 0.65, "HSE06": 0.68}}, {"nucleus": "⁷¹Ga of atom 13", "is": "the nearest metal to an H on metal", "neighbours": "O at 1.87, 1.89, 1.95 and 2.12 Å; H at 1.73 Å; nearest metal Zn at 2.69 Å", "from_the_defect_Å": 1.73, "in_the_perfect_film": "O at 1.84, 1.88, 1.90, 2.00 and 2.14 Å; nearest metal Zn at 2.73 Å", "moved_from_there_Å": 0.22, "in_the_perfect_film_in_r²SCAN": {"C_Q_MHz": -23.5, "η": 0.36}, "C_Q_MHz": {"r²SCAN": -24.8, "LAK": -24.9, "HSE06": -25.9}, "η": {"r²SCAN": 0.47, "LAK": 0.47, "HSE06": 0.48}}], "other_atoms_within_4_Å": {"columns": "the atom (and its neighbours), its distance from the defect in Å, C_Q in MHz in the perfect film in r²SCAN, the same here in r²SCAN, LAK and HSE06, and η here in r²SCAN", "rows": ["Zn 46 (3 O and 1 H, was 4 O) 1.82 24.3 -25.4 -25.8 -26.4 0.42", "Ga 1 (4 O) 2.36 22.7 24.2 24.4 25.1 0.49", "O 76 (GaZn3) 2.55 2.40 3.42 3.32 3.52 0.82", "O 122 (Ga2Zn, was GaZn2) 2.75 3.56 -3.29 -3.17 -3.42 0.23", "O 132 (Ga2Zn) 2.75 4.86 5.62 -5.28 -5.84 0.99", "O 142 (GaZn3) 2.88 -1.84 -2.67 -2.55 -2.77 0.26", "O 148 (Ga3) 2.93 4.54 4.88 4.59 5.01 0.35", "O 96 (Ga2Zn2) 2.98 3.02 2.40 -2.30 2.52 0.97", "O 130 (Ga2Zn2) 3.04 1.99 -2.05 -1.93 -2.16 0.94", "Zn 35 (4 O) 3.21 29.6 31.7 32.3 32.2 0.10", "Ga 20 (4 O) 3.25 -7.1 -5.5 -5.5 -5.7 0.85", "O 114 (Ga2Zn2) 3.29 2.46 1.91 -1.79 2.04 0.95", "Zn 52 (4 O) 3.29 18.0 20.9 21.2 21.2 0.43", "O 151 (GaZn3) 3.30 2.35 2.03 1.86 2.16 0.79", "O 84 (GaZn3) 3.37 1.82 1.99 1.90 2.05 0.66", "Zn 33 (4 O) 3.62 14.1 14.0 14.2 14.2 0.97", "O 116 (GaZn2) 3.70 5.02 5.20 4.83 5.37 0.33", "Zn 48 (4 O) 3.74 33.1 31.5 32.2 31.8 0.40", "Zn 62 (4 O) 3.82 33.6 29.0 29.5 29.8 0.78", "O 87 (GaZn3) 3.86 -2.29 -2.11 -1.98 -2.21 0.86", "Ga 6 (5 O) 3.90 13.0 -20.0 -20.2 -20.8 0.49", "Zn 47 (4 O) 3.97 17.2 18.7 18.9 18.9 0.57", "Ga 18 (6 O) 3.99 -16.8 -19.5 -19.7 -20.2 0.53"]}, "run_times": ["r²SCAN ground state, with core levels and field gradients, in VASP, 2 runs (156 atoms): 546 to 606 s each on 16 vCPUs (AMD EPYC, Intel Xeon).", "LAK ground state, with core levels and field gradients, in VASP (156 atoms): 607 s on 16 vCPUs (AMD EPYC).", "HSE06 ground state, with core levels and field gradients, in VASP (156 atoms): 2,646 s on 16 vCPUs (AMD EPYC)."]}